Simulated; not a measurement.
{"formula": "InAsSe", "space_group": "Pnma", "property": "refractive index and optical absorption", "method": {"name": "r²SCAN+rVV10 by independent particles, moved to HSE06's gap, without excitons, local fields, phonons or spin–orbit coupling", "program": "dft", "known_error": "In our tests on 54 crystals with direct gaps over 1.2 eV, it missed the refractive index measured below the gap by 3% on average, while Abbe numbers were about a quarter too high, and absorption near the edge was often only half the measured."}, "notes": ["Local fields would lower the index and the absorption most for light polarised perpendicular to its layers. In our tests on four layered semiconductors, that index less the one within the layers was 0.2 to 0.6 too high, so a large birefringence may be half the real one, and a small one many times too small or of the wrong sign.", "The onsets share the error of HSE06's gap. In our tests on 150 semiconductors to which it gave 1 to 4 eV, HSE06 missed the measured gap by 0.3 eV on average, and was up to about 1 eV too narrow in ionic ones.", "Coordinates of k are in the reciprocal axes of the conventional cell."], "caution": "Some of these results are doubtful; see the notes after them.", "structure": {"cell": {"a": 7.496, "b": 3.895, "c": 11.003}, "sites": [["In", "4c", 0.1605, 0.25, 0.0845], ["As", "4c", 0.0074, 0.25, 0.4242], ["Se", "4c", 0.0491, 0.25, 0.8461]], "relaxed_in": "r²SCAN+rVV10", "starting_structure": "a calculated one from the Alexandria database"}, "values": {"refractive_index_at_long_wavelengths": 3.12, "electronic_permittivity": 9.72, "refractive_index_at_589_nm": 3.49, "refractive_index_at_589_nm_by_polarisation": {"along a": 3.57, "along b": 3.77, "along c": 3.12}, "birefringence_at_long_wavelengths": 0.09, "birefringence_at_589_nm": 0.654, "abbe_number": null, "onset_of_direct_absorption_at_1_per_μm_eV": 1.31, "onset_above_band_gap_eV": 0.06, "onset_of_direct_absorption_at_10_per_μm_eV": 2.39, "direct_absorption_at_589_nm_per_μm": 7.4, "efficiency_of_an_ideal_solar_cell_0.5_μm_thick_by_direct_absorption_percent": 30.1}, "ground_state": {"method": "r²SCAN+rVV10", "program": "dft", "energy_above_hull_meV_per_atom": 41, "magnetic_order": "none"}, "notes_on_the_results": {"notes": ["Every transition is moved up by 0.34 eV, which makes the least direct gap 1.27 eV, as in HSE06. That is also its band gap, to within 0.02 eV.", "The transition across r²SCAN+rVV10's least direct gap, at a point near k = (0, 0, 0.44), is allowed: its Kane energy 2|p|²/m is 1.23 eV, as a mean over polarisations (0.11 along a, 0.00 along b and 3.6 along c). That is summed over the 2 transitions within about 0.03 eV of the lowest.", "Some polarisation reaches 1 per μm at 1.27 eV, and at 1.72 eV all of them do, a spread of 0.45 eV. By axis, it is first reached at 1.67 eV along a, 1.72 eV along b and 1.27 eV along c.", "Up to 8 eV, the mean ε₂, smoothed, has a peak of 17 at 4.6 eV.", "Light of 589 nm lies above the direct gap, so the index there is the real part of a complex one, which we haven't tested and which can change fast with the wavelength. The mean index rises by 0.1394 from 656 to 486 nm, for an Abbe number of 17.9, which doesn't count, since the crystal absorbs at or near those wavelengths.", "Sunlight (AM1.5G) offers 37.5 mA/cm² above the band gap of 1.25 eV, of which a film 500 nm thick on a mirror, with no reflection at its front, absorbs 34.3. With only the radiative loss of a perfect absorber with that gap, a film's efficiency would be 30.1%.", "The remaining notes are on the crystal's structure and ground state.", "At its size, the gap in r²SCAN+rVV10 is typically 20 to 40% too narrow, by our tests, and can be under half the real one."]}, "run_times": {"this_property": ["HSE06 single point with band energies (12 atoms, 48 k-points, bands at 1 k-point): 33 s on 16 vCPUs (AMD EPYC).", "r²SCAN+rVV10 single point with independent-particle optics, 2 runs (12 atoms, 120 k-points): 44 s (1 k-point for the optics, 19 empty bands) and 12 min (58 empty bands) on 4 vCPUs (AMD EPYC).", "Together these used 59 vCPU-minutes."]}}